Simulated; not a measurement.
{"material": "amorphous Si₇₄Y₂₆ oxynitride with 58% N", "nominal_atomic_percent": {"N": 34.32, "O": 24.85, "Si": 30.21, "Y": 10.61}, "how_its_cells_were_made": "The learned potential PET-MAD-S 1.6 cooled 6 melts of about 101 atoms (starting temperature 3700 to 4300 K) at 81 to 94 K/ps, with its pressure corrected to DFT's, to 45% of their starting temperature, and then to 300 K in a few ps. VASP, in r²SCAN+rVV10 without spin, then relaxed each glass's atoms and volume at 0 K. Springs kept the hot anions from pairing. So fast a quench leaves more disorder than a real glass has, and the composition may really crystallise or unmix.", "cell": "Number 5 of 6. One cell's values scatter about the glass's.", "atoms_in_the_cell": {"N": 35, "O": 26, "Si": 31, "Y": 11}, "structure": {"method": "A learned potential's quench, last relaxed in r²SCAN+rVV10 by our DFT code.", "cubic_cell_side_angstrom": 11.017, "positions_angstrom": {"N": [[5.8, 0.32, 4.48], [1.35, 4.55, 6.96], [2.53, 10.55, 0.72], [9.85, 1.01, 7.56], [2.12, 3.27, 4.42], [5.1, 3.12, 3.15], [8.66, 0.22, 4.94], [1.85, 4.44, 1.68], [5.04, 9.41, 10.64], [5.64, 2.9, 8.76], [2.46, 0.84, 3.17], [8.73, 0.49, 10.47], [7.29, 8.54, 9.12], [3.5, 2.6, 6.8], [7.02, 10.29, 1.52], [6.74, 8.81, 3.95], [4.28, 9.07, 5.27], [2.27, 6.78, 8.93], [8.65, 2.89, 5.44], [7.92, 5.57, 0.59], [2.62, 9.71, 9.32], [9.74, 8.8, 7.95], [7.26, 1.15, 6.86], [8.75, 4.06, 2.97], [3.94, 1.11, 10.23], [4.46, 9.72, 2.48], [5.58, 4.39, 6.59], [9.29, 9.24, 3.1], [1.23, 1.45, 5.96], [10.18, 4.62, 0.47], [4.56, 8.29, 8.13], [0.24, 10.73, 9.76], [5.52, 6.7, 10.35], [8.8, 3.78, 9.21], [6.29, 7.16, 6.24]], "O": [[1.4, 5.85, 4.36], [0.02, 0.27, 3.75], [10.73, 9.44, 5.52], [1.4, 4.46, 9.91], [9.26, 6.44, 9.39], [0.73, 2.43, 0.35], [3.55, 4.57, 8.61], [0.23, 7.02, 6.28], [4.37, 3.43, 0.11], [9.43, 8.77, 10.68], [3.57, 5.44, 3.36], [6.36, 1.62, 0.11], [6.63, 7.94, 1.5], [9.88, 6.5, 2.4], [2.07, 8.77, 6.99], [3.94, 6.58, 5.97], [8.24, 1.52, 1.89], [10.85, 2.65, 3.71], [1.07, 8.33, 0.12], [10.58, 10.48, 1.22], [5.38, 5.54, 1.61], [5.96, 5.55, 4.16], [8.82, 7.68, 5.53], [1.82, 9.03, 3.06], [10.23, 4.88, 5.21], [7.08, 9.6, 6.38]], "Si": [[9.95, 10.34, 10.75], [8.89, 8.01, 9.26], [5.45, 5.76, 5.71], [2.15, 4.64, 3.37], [2.02, 5.22, 8.47], [1.43, 9.77, 10.57], [2.82, 8.27, 8.39], [7.53, 0.7, 0.67], [2.0, 3.0, 6.21], [5.69, 8.16, 9.47], [4.53, 3.58, 7.68], [7.73, 9.15, 2.62], [9.88, 10.27, 4.29], [2.74, 10.26, 2.41], [6.46, 6.4, 0.69], [1.15, 1.57, 4.26], [3.73, 10.5, 10.38], [0.55, 5.51, 5.77], [5.61, 9.37, 1.21], [0.77, 4.13, 0.42], [4.81, 8.0, 6.49], [7.31, 8.21, 5.46], [5.14, 2.28, 10.2], [9.65, 3.68, 4.33], [5.04, 4.79, 3.04], [8.97, 5.06, 10.26], [8.92, 1.41, 6.22], [9.17, 5.2, 1.8], [10.07, 8.18, 6.44], [7.03, 0.06, 5.59], [5.24, 9.74, 4.06]], "Y": [[10.95, 8.23, 1.88], [4.07, 1.84, 4.7], [7.4, 3.45, 7.53], [3.7, 5.45, 10.79], [2.94, 2.01, 1.07], [7.18, 2.45, 3.53], [10.22, 2.15, 9.42], [10.35, 1.5, 1.89], [2.32, 7.97, 4.97], [8.0, 10.59, 8.33], [0.73, 10.63, 7.5]]}}, "density": {"method": "The volume that VASP's r²SCAN+rVV10 gave after the learned potential's quench.", "known_error": "It was 4% from the measured density (root mean square) in 45 oxide glasses and dense films.", "g_per_cm3": 3.42}, "thermal_conductivity": {"method": "Calculated by the harmonic theory of Allen and Feldman, in r²SCAN+rVV10 without spin, by our plane-wave PAW DFT code. That relaxed the cell's atoms again at its volume, to 0.003 eV/Å, and found its force constants by perturbation theory, at 500 eV and Γ. They were interpolated to 4×4×4 wavevectors, with the long-ranged forces of the Born charges. A mode's diffusivity sums its couplings to the others by the heat flux, and we gave that sum's delta function a Gaussian's standard deviation of 1.5 meV, which is four spacings of the lower half of the modes. The modes have Bose–Einstein statistics, and the structure is frozen at every temperature. Anharmonicity, the long free paths of sound waves, any electrons' heat and a film's interfaces are left out.", "known_error": "It usually reads low, and it failed its check on films. For about 55 bulk oxide glasses at room temperature, it gave a median 0.8 of the measured value, and 0.65 to 1.1 for eight in ten. About a quarter of those were measured as diffusivities, which we multiplied by our own heat capacities. For 19 oxide and nitride films the median was 0.8 too, but that range was 0.5 to 1.6, and it predicted the changes between one laboratory's films no better than assuming none. In–Zn and In–Ga–Zn oxides read 0.45 to 0.75, and no oxide of Hf or Zr could be checked. Other temperatures are nearly unchecked, and the cold values can be much lower still, as Si₃N₄'s was at 100 K.", "at_300_k_w_per_m_k": 0.92, "along_x_y_and_z_at_300_k_w_per_m_k": [0.972, 0.797, 0.991], "by_temperature_w_per_m_k": {"100 K": 0.408, "150 K": 0.597, "200 K": 0.738, "250 K": 0.842, "300 K": 0.92, "400 K": 1.03, "500 K": 1.09, "600 K": 1.13}}, "dielectric_response": {"method": "Perturbation theory in r²SCAN+rVV10 by our DFT code, on a shifted 2×2×2 mesh, with the ions' part from the harmonic modes at Γ. One soft mode can dominate that part in a cell.", "known_error": "These weren't themselves checked against measurements. In 356 oxide cells both constants were a median 2% above those of a method in VASP, whose static constant erred by about 25% against measured oxides. That one was 1.6 to 1.8 times too high for five of nine films with much La or Zr, and only 0.4 to 0.6 of the four highest measured constants, those of Nb₂O₅, SrTa₂O₆, LaLuO₃ and a bismuth borate.", "electronic_dielectric_constant": 3.65, "static_dielectric_constant": 9.47, "mean_born_charges_e": {"N": -2.42, "O": -2.09, "Si": 3.22, "Y": 3.56}}, "run_times": ["r²SCAN+rVV10 relaxation, perturbation theory with a field and Allen–Feldman sums in our DFT code (103 atoms): 413 s on 16 vCPUs (AMD EPYC)."]}